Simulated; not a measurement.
{"formula": "AgTe2Se3", "space_group": "Immm", "property": "optical response and colour of a metal", "method": {"name": "r²SCAN+rVV10", "program": "dft", "known_error": "In our tests on 21 metals, its reflectance near 633 nm missed the measured one by 4 percentage points in the median, but by 19 to 28 in copper, TiN and AuAl₂, and in an earlier test by 38 in VN."}, "notes": ["The spectrum is that of independent particles, without local fields or spin–orbit coupling. The free electrons' damping isn't calculated, but taken as 0.1 eV. The transitions between bands are smeared by 0.1 eV, and their lifetimes, which would smooth peaks and dips, are left out.", "A reflectance is a flat surface's at normal incidence, and the colour is that of its mirror reflection in daylight. They and ε are means over polarisations. The film is free-standing and has that mean ε, and the sunlight is AM1.5G. The sphere is far smaller than the wavelength, and a value for a range is a mean over photon energy. The dip is the lowest clear local minimum from 390 to 750 nm, and its place is only rough.", "Local fields would change ε most for light polarised perpendicular to its layers.", "The lowest plasmon is taken as the first energy at which ε₁ rises through zero with an ε₂ under 2, or under 5 if that zero is sharp. The strongest peak of energy loss can lie far higher."], "caution": "The crystal's structure or ground state is in some doubt; see the notes after the results.", "values": {"unscreened_plasma_energy_of_free_electrons_eV": 5.32, "least_unscreened_plasma_energy_over_polarisations_eV": 4.37, "polarisation_of_plasmon_and_onset": "along b", "lowest_plasmon_eV": 6.56, "interband_onset_eV": null, "reflectance_percent": {"450 nm": 75, "550 nm": 72, "633 nm": 70, "650 nm": 70}, "permittivity_at_633_nm": {"ε1": -12, "ε2": 22}, "dip_in_reflectance": {"wavelength_nm": 690, "reflectance_percent": 70}, "interband_ε2": {"0.5 eV": 131, "0.75 eV": 91, "1 eV": 49, "1.25 eV": 27, "1.5 eV": 24, "2 eV": 21, "3 eV": 8.9, "5 eV": 2.5}, "plasmonic_quality_−ε1/ε2_at_633_nm": 0.56, "colour_CIELAB": {"L*": 88, "a*": -1, "b*": -2, "C*": 3}, "sunlight_absorbed_by_an_opaque_piece_percent": 25, "daylight_through_a_10_nm_film_percent": 18, "width_of_hyperbolic_range_eV": 0.0, "absorption_of_a_small_sphere_in_water_um2_per_um3": {"400 to 700 nm": 9.9, "700 to 1350 nm": 3.5}, "mean_interband_ε2_from_800_to_2500_nm": 58}, "structure": {"cell": {"a": 3.991, "b": 5.663, "c": 13.179}, "sites": [["Ag", "2a", 0, 0, 0], ["Te", "4i", 0, 0, 0.3435], ["Se", "2d", 0.5, 0, 0.5], ["Se", "4j", 0.5, 0, 0.1396]], "relaxed_in": "r²SCAN+rVV10", "starting_structure": "a calculated one from the Alexandria database"}, "ground_state": {"method": "r²SCAN+rVV10", "program": "dft", "energy_above_hull_meV_per_atom": 71, "magnetic_order": "none"}, "notes_on_the_results": {"notes": ["The free electrons' plasma energy is 5.32 eV (4.4 along a, 6.4 along b and 5.0 along c). The plasmon is given for light polarised along b, where the crystal conducts best. That polarisation's ε₁ first rises through zero at 4.82 eV, but with an ε₂ of 3.3 that is too damped to count as a plasmon. With such a loss a zero counts only if its width is under a fifth of its energy, and this one's width is 4.39 eV. The lowest zero that is sharp, or has little loss, is the plasmon at 6.56 eV. By axis, the lowest plasmons are: 5.08 eV along a, 6.56 eV (a zero at 4.82 eV is too damped) along b and 6.07 eV along c.", "For light polarised along b, the ε₂ of the transitions between bands is already over 1 at 0.3 eV, the lowest energy that is looked at, so no onset is given. A clear window, in which it stays under 1 just above the plasmon, is looked for only where the plasmon lies under 5 eV.", "At 633 nm, by axis, ε is −2.2 + 25i along a, −28 + 11i along b and −6.2 + 30i along c. Depending on the polarisation, it reflects 59% along a, 88% along b and 64% along c, a contrast of 29 points.", "Between 0.5 and 5 eV, a small sphere of it in water absorbs with its most prominent peak at 4.32 eV, where its cross-section for each volume is 190 μm² per μm³ and ε is −2.9 + 1.7i for the polarisation that absorbs most. The sphere's plasmon needs ε₁ near −3.5 and a small ε₂.", "From 5.08 eV to 6.55 eV, ε₁ is negative for one polarisation and positive for another. But to count as hyperbolic it has to be larger in size than ε₂ in both, and no such range is 0.05 eV wide. Within that stretch it comes nearest at 5.84 eV, where ε is 1.5 + 3.1i along a, −2.0 + 3.4i along b and −0.42 + 1.7i along c.", "The remaining notes are on the crystal's structure and ground state.", "Another structure of this formula, one from Alexandria in space group I4/mmm, lies 27 meV per atom below the crystal."]}, "run_times": {"this_property": ["r²SCAN+rVV10 single point with independent-particle optics (6 atoms, 384 k-points, 94 bands, k·p interpolation between the k-points): 2.1 min on 4 vCPUs (Intel Xeon)."]}}